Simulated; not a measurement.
{"formula": "K2Pu3O6", "space_group": "C2/m", "property": "magnetic ground state among collinear orders", "method": {"name": "r²SCAN", "program": "dft", "known_error": "On compounds of Ce, Yb and the actinides in our tests, it told rightly whether a magnet has a net moment or is an antiferromagnet in 29 of 41, and gave moments to 30 of 43 that have no magnetic order."}, "notes": ["The moments are spins alone, and a site's is that within a sphere whose radius is about 0.4 of its atom's shortest bond.", "A label such as Pu1 counts that element's sites, in the structure's order.", "The values with spin–orbit coupling rest on a further run, with no atom moved and the spins started along c. All the others leave it out. A small change in an actinide's spin doesn't show that the coupling matters little.", "The polarisation is averaged over about 0.1 eV.", "A partly filled 5f shell has several states in r²SCAN, and a calculation can end in one that is up to 0.1 eV per atom above the lowest, with another gap and another ranking of the magnetic orders.", "The moments on plutonium are the spins alone, without the orbital moment, which opposes the spin and is usually as large or larger. The real moments on plutonium, and their order, may be quite different, or they may vanish.", "r²SCAN can give a metal moments that are too large, or that the real one lacks, and can choose the wrong order."], "caution": "Some of these results are doubtful; see the notes after them.", "values": {"magnetic_order": "ferromagnetic", "kind_of_order_is_decided_in_this_method": false, "net_moment_μB_per_formula_unit": 14.0, "magnetisation_T": 0.79, "site_moments_μB": {"Pu1": 4.19, "Pu2": 4.05, "O1": -0.06, "O2": -0.06}, "spin_polarisation_at_fermi_level_percent": 100, "whole_band_gap_of_the_insulating_spin_eV": 4.75, "with_spin_orbit": {"sizes_of_spin_moments_μB": {"Pu": {"from": 3.89, "to": 4.0}}, "net_spin_moment_μB_per_formula_unit": 13.55}, "without_it_on_the_same_k_points": {"sizes_of_spin_moments_μB": {"Pu": {"from": 4.05, "to": 4.19}}, "net_spin_moment_μB_per_formula_unit": 14.0}, "list_of_orders": [{"order": "parallel spins", "energy_meV_per_magnetic_atom": 0}, {"order": "spins opposed in none of the Pu2–Pu2 pairs at 3.49 Å, none of the Pu1–Pu2 pairs at 3.56 Å and all of the Pu1–Pu1 pairs at 6.59 Å", "energy_meV_per_magnetic_atom": 0.1}, {"order": "spins opposed in none of the Pu2–Pu2 pairs at 3.49 Å, 1/3 of the Pu1–Pu2 pairs at 3.56 Å and half of the Pu1–Pu1 pairs at 6.59 Å", "energy_meV_per_magnetic_atom": 19.5}, {"order": "spins opposed in all of the Pu2–Pu2 pairs at 3.49 Å, 1/3 of the Pu1–Pu2 pairs at 3.56 Å and all of the Pu1–Pu1 pairs at 6.59 Å", "energy_meV_per_magnetic_atom": 22}]}, "structure": {"cell": {"a": 6.195, "b": 10.607, "c": 6.59, "beta": 107.9}, "sites": [["K", "4g", 0, 0.1675, 0], ["Pu", "2c", 0, 0, 0.5], ["Pu", "4h", 0, 0.3356, 0.5], ["O", "4i", 0.2617, 0, 0.321], ["O", "8j", 0.2213, 0.1744, 0.6745]], "relaxed_in": "r²SCAN", "starting_structure": "a calculated one from the Alexandria database"}, "ground_state": {"method": "r²SCAN", "program": "dft", "energy_above_hull_meV_per_atom": 44}, "notes_on_the_results": {"notes": ["By their coarse meshes of k-points, the list's energies can be several meV off.", "The magnetic order is undecided, since the lowest states are too close to rank with confidence. One of them has opposed spins and no net moment, and the values are for another.", "This is the lowest state found from 14 collinear starts. The list's distances and energies, per Pu, are from rougher runs with fewer k-points, on the structure relaxed from parallel spins. With the full k-points, and relaxed only where that promised a gain, the best other state lies 0.1 meV per Pu higher. The list leaves out further states, from +22 up.", "It is a half-metal, with its gap in the minority spin. r²SCAN puts the filled 5f levels of plutonium too high and the empty ones too low, which can close a gap, and then makes its magnetic order and spin polarisation unreliable. Such salts are usually insulators, so the real crystal may well have a gap.", "Spin–orbit coupling takes the ground state's density of states at the Fermi level from 0.33 to 0.49 per eV per atom."]}}